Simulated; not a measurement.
{"formula": "CdCr2O4", "space_group": "Fd-3m", "property": "relaxed structure and ground state", "method": {"name": "rVV10", "program": "VASP 6.6.1", "in_general": "The crystal is relaxed with density functional theory in VASP, a plane-wave PAW code, using rVV10, a nonlocal van der Waals functional, with spin. DFT starts from a learned potential's guess (PET-MAD or PET-OMat) where that lies near the starting structure, and from the starting structure too where the guess goes far. A few collinear magnetic orders are tried wherever a moment survives, and the relaxation keeps the starting symmetry unless such an order lowers it. All this is at 0 K, for perfectly ordered crystals, without zero-point energy, spin–orbit coupling or a Hubbard U. VASP gives the energies, forces and stresses, and our own optimiser moves the atoms and the cell, with the stress corrected for the finite cutoff.", "caveats": ["This functional's exchange is a GGA's, which makes a magnetic insulator's gap far too narrow, or closes it. In our test rev-vdW-DF2 gave NiCl₂ 1.0 eV, where HSE06 gave 4.2."]}, "notes": ["This functional's exchange is a GGA's, which makes a magnetic insulator's gap far too narrow, or closes it. In our test rev-vdW-DF2 gave NiCl₂ 1.0 eV, where HSE06 gave 4.2."], "values": {"volume_Å3_per_atom": 11.77, "density_g_per_cm3": 5.65, "formation_energy_eV_per_atom": -1.914, "band_gap_eV": 1.19, "least_direct_gap_eV": 1.34, "magnetic_order": "antiferromagnetic", "net_spin_moment_μB_per_formula_unit": 0.0, "largest_atomic_spin_moment_μB": 2.36}, "structure": {"origin_choice": 2, "cell": {"a": 8.704}, "sites": [["Cd", "8a", 0.125, 0.125, 0.125], ["Cr", "16d", 0.5, 0.5, 0.5], ["O", "32e", 0.2687, 0.2687, 0.2687]], "relaxed_in": "rVV10", "starting_structure": "a measured one from the Crystallography Open Database", "before_relaxation": {"space_group": "Fd-3m", "origin_choice": 2, "cell": {"a": 8.596}, "sites": [["Cd", "8a", 0.125, 0.125, 0.125], ["Cr", "16d", 0.5, 0.5, 0.5], ["O", "32e", 0.2646, 0.2646, 0.2646]]}}, "measured": ["Measured at an unlisted temperature: a = 8.596 Å (Raccah et al., Journal of Applied Physics, 1966; COD 9012052). The relaxed volume is 3.8% larger. In the measured cell, the relaxed fractional coordinates put every atom within 0.07 Å of its measured place."], "notes_on_the_results": {"notes": ["Relaxed CdCr₂O₄: space group Fd-3m, 14 atoms in the primitive cell, 11.77 Å³ per atom, 5.65 g/cm³", "Neighbours: Cd has 4 O at 2.17 Å [CdO₄ tetrahedron]. Cr has 6 O at 2.03 Å [CrO₆ octahedron, angles 80 to 100°]. O has 3 Cr at 2.03 Å and 1 Cd at 2.17 Å. The shortest Cr–Cr distance is 3.08 Å, Cd–Cr 3.61 Å and Cd–Cd 3.77 Å.", "Formation energy: −1.914 eV per atom, from hcp Cd (space group P6_3/mmc), antiferromagnetic bcc Cr (space group Im-3m) and O₂ molecules.", "Magnetism: antiferromagnetic, with no net moment. Spins are opposed in 2/3 of the Cr–Cr pairs at 3.08 Å. The spins form (210) layers 1.0 Å apart, two up and two down. The moments within atomic spheres, whose radii are about 0.4 of each atom's shortest bond and so grow with it, are Cr ±2.36 μB.", "This is the lowest state found from six collinear starts. On the structure relaxed from parallel spins, rougher runs with fewer k-points give the states these energies in meV per Cr, by the share of Cr–Cr pairs that are opposed: this order (2/3 at 3.08 Å and 1/3 at 5.34 Å), −22; 2/3 at 3.08 Å and 2/3 at 5.34 Å, −17.7; half at 3.08 Å and half at 5.34 Å, −13.6; 1/3 at 3.08 Å and 2/3 at 5.34 Å, −12.4; parallel, 0. With each relaxed and with the full k-points, this state lies 25 meV per Cr below parallel spins. The list leaves out the state without moments, which lies at +1495.", "This order strains the crystal by up to 0.5% and shifts atoms by up to 0.01 Å, which is averaged out in the structure above.", "Band gap (rVV10): 1.19 eV, indirect. The least direct gap is 1.34 eV. That is in the zone of the magnetic cell, which is twice as large as the crystal's primitive cell and folds its bands."]}, "run_times": {"this_calculation": ["VASP, rVV10 single point, 7 runs (14 atoms): from 39 s (3×3×3 k-mesh, spin-polarised, light settings) to 2.0 min (128 k-points, spin-polarised) on 16 vCPUs, summing to 8.8 min.", "VASP, rVV10 single point, 4 runs (28 atoms, spin-polarised): from 3.3 min (32 k-points, light settings) to 6.1 min (64 k-points) on 32 vCPUs, summing to 18 min.", "The learned potential PET-OMat, finite-difference Hessian to precondition DFT's relaxation, 3 runs: from 8 s (14 atoms) to 9 s (28 atoms) on 4 vCPUs (Intel Xeon), summing to 26 s.", "VASP, rVV10 relaxation, 2 runs (14 atoms, spin-polarised, 3 steps): 2.6 min (3×3×3 k-mesh) and 3.0 min (4×4×4 k-mesh) on 16 vCPUs (AMD EPYC).", "VASP, rVV10 relaxation (28 atoms, 3×3×3 k-mesh, spin-polarised, 4 steps): 9.9 min on 32 vCPUs (AMD EPYC).", "VASP, rVV10 single point with band energies (28 atoms, 64 k-points, bands at 54 k-points, spin-polarised): 22 min on 32 vCPUs (AMD EPYC).", "Together these used 31 vCPU-hours."]}}